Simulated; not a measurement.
{"series": "AlN with 8 Mg on cation sites and 8 X on cation sites, in a cell of 48 formula units, stress-free", "what_changes": "the element X", "about": "These values are gathered from the members' own records, and the series may have further members that aren't given here. A pair of members is compared in the methods that have both. The methods disagree on it if two put it in opposite orders, each by more than any stated margin, and it's otherwise too close to tell if one is within that margin. Signs are counted likewise. A percentage is null where the mean size is within the margin. Agreement between methods doesn't show that they're right.", "quantities": [{"quantity": "the rock salt phase's energy over the wurtzite phase's, in meV per formula unit", "methods_and_checks": ["DFT, from structures that the learned potential PET-MAD proposed. Each semilocal functional has its own relaxations, and any other method is a single point on those of r²SCAN+rVV10. Rock salt's cations are always quasi-random. The nearest checks against measurements follow, for r²SCAN+rVV10. The dopant's share past which rock salt is lower than wurtzite, against where it first appears in films: 33% off on 4 values (mark 25%). This missed our marks. It's 49% against 35 to 40% in AlScN, 37% against 58% in ZnMgO, and 19% against 30% in AlCrN."], "members": [{"member": "Ti", "r²SCAN+rVV10": 94.1, "r²SCAN": 139.1, "PBEsol": 24.6, "LDA": -3.0, "HSE06": 103.3}, {"member": "Zr", "r²SCAN+rVV10": 139.2, "r²SCAN": 182.6, "PBEsol": 61.5, "LDA": 43.8, "HSE06": 138.6}, {"member": "Hf", "r²SCAN+rVV10": 116.0, "r²SCAN": 161.0, "PBEsol": 45.9, "LDA": 27.7, "HSE06": 121.4}, {"member": "Si", "r²SCAN+rVV10": 319.4, "r²SCAN": 361.7, "PBEsol": 223.3, "LDA": 204.7, "HSE06": 313.5}, {"member": "Ge", "r²SCAN+rVV10": 331.5, "r²SCAN": 375.8, "PBEsol": 250.6, "LDA": 235.6, "HSE06": 341.7}, {"member": "Sn", "r²SCAN+rVV10": 280.1, "r²SCAN": 324.9, "PBEsol": 217.3, "LDA": 204.8, "HSE06": 295.5}], "agreement": {"margin": 2.0, "all methods": {"on_each_member's_sign": {"agree": 5, "disagree": 1}, "on_each_pair's_order": {"agree": 14, "disagree": 0, "too_close_to_tell": 1}}, "r²SCAN against r²SCAN+rVV10": {"on_each_member's_sign": {"agree": 6, "disagree": 0}, "on_each_pair's_order": {"agree": 15, "disagree": 0}, "mean_difference": 44.1, "mean_absolute_difference_as_percent_of_the_mean_size": 20.7, "mean_absolute_difference_in_changes_between_members_as_percent_of_their_mean_size": 1.0}, "PBEsol against r²SCAN+rVV10": {"on_each_member's_sign": {"agree": 6, "disagree": 0}, "on_each_pair's_order": {"agree": 15, "disagree": 0}, "mean_difference": -76.2, "mean_absolute_difference_as_percent_of_the_mean_size": 35.7, "mean_absolute_difference_in_changes_between_members_as_percent_of_their_mean_size": 10.7}, "LDA against r²SCAN+rVV10": {"on_each_member's_sign": {"agree": 5, "disagree": 1}, "on_each_pair's_order": {"agree": 14, "disagree": 0, "too_close_to_tell": 1}, "mean_difference": -94.5, "mean_absolute_difference_as_percent_of_the_mean_size": 44.3, "mean_absolute_difference_in_changes_between_members_as_percent_of_their_mean_size": 11.6}, "HSE06 against r²SCAN+rVV10": {"on_each_member's_sign": {"agree": 6, "disagree": 0}, "on_each_pair's_order": {"agree": 15, "disagree": 0}, "mean_difference": 5.62, "mean_absolute_difference_as_percent_of_the_mean_size": 3.6, "mean_absolute_difference_in_changes_between_members_as_percent_of_their_mean_size": 7.4}}}, {"quantity": "the wurtzite phase's gap, in eV", "methods_and_checks": ["DFT, from structures that the learned potential PET-MAD proposed. Each semilocal functional has its own relaxations, and any other method is a single point on those of r²SCAN+rVV10. The gap counts a defect's level. The nearest checks against measurements follow. The HSE06 gap, against AlScN, AlBN, AlYN and ZnMgO films: 12% off on 13 values (mark 10%); the changes are 39% off; 7 of 8 go the right way. This missed our marks."], "members": [{"member": "Ti", "r²SCAN+rVV10": 1.82, "r²SCAN": 1.82, "PBEsol": 1.56, "LDA": 1.54, "HSE06": 2.74}, {"member": "Zr", "r²SCAN+rVV10": 2.37, "r²SCAN": 2.38, "PBEsol": 2.0, "LDA": 1.97, "HSE06": 3.16}, {"member": "Hf", "r²SCAN+rVV10": 2.66, "r²SCAN": 2.68, "PBEsol": 2.26, "LDA": 2.22, "HSE06": 3.47}, {"member": "Si", "r²SCAN+rVV10": 3.49, "r²SCAN": 3.5, "PBEsol": 2.83, "LDA": 3.07, "HSE06": 4.29}, {"member": "Ge", "r²SCAN+rVV10": 2.66, "r²SCAN": 2.65, "PBEsol": 2.09, "LDA": 2.29, "HSE06": 3.54}, {"member": "Sn", "r²SCAN+rVV10": 1.9, "r²SCAN": 1.9, "PBEsol": 1.42, "LDA": 1.56, "HSE06": 2.72}], "agreement": {"margin": 0.03, "all methods": {"on_each_member's_sign": {"agree": 6, "disagree": 0}, "on_each_pair's_order": {"agree": 13, "disagree": 2}}, "r²SCAN against r²SCAN+rVV10": {"on_each_member's_sign": {"agree": 6, "disagree": 0}, "on_each_pair's_order": {"agree": 14, "disagree": 0, "too_close_to_tell": 1}, "mean_difference": 0.005, "mean_absolute_difference_as_percent_of_the_mean_size": 0.3, "mean_absolute_difference_in_changes_between_members_as_percent_of_their_mean_size": 1.7}, "PBEsol against r²SCAN+rVV10": {"on_each_member's_sign": {"agree": 6, "disagree": 0}, "on_each_pair's_order": {"agree": 13, "disagree": 1, "too_close_to_tell": 1}, "mean_difference": -0.457, "mean_absolute_difference_as_percent_of_the_mean_size": 18.4, "mean_absolute_difference_in_changes_between_members_as_percent_of_their_mean_size": 24.5}, "LDA against r²SCAN+rVV10": {"on_each_member's_sign": {"agree": 6, "disagree": 0}, "on_each_pair's_order": {"agree": 13, "disagree": 0, "too_close_to_tell": 2}, "mean_difference": -0.375, "mean_absolute_difference_as_percent_of_the_mean_size": 15.1, "mean_absolute_difference_in_changes_between_members_as_percent_of_their_mean_size": 9.8}, "HSE06 against r²SCAN+rVV10": {"on_each_member's_sign": {"agree": 6, "disagree": 0}, "on_each_pair's_order": {"agree": 13, "disagree": 0, "too_close_to_tell": 2}, "mean_difference": 0.837, "mean_absolute_difference_as_percent_of_the_mean_size": 33.7, "mean_absolute_difference_in_changes_between_members_as_percent_of_their_mean_size": 8.2}}}, {"quantity": "the barrier to uniform reversal by the layered hexagonal structure, in meV per formula unit", "methods_and_checks": ["DFT, from structures that the learned potential PET-MAD proposed. Each semilocal functional has its own relaxations, and any other method is a single point on those of r²SCAN+rVV10. A barrier is its top over the starting state, so it leaves out the larger climb from any lower structure on the way. Barriers have no measured values. The nearest checks against measurements follow, for r²SCAN+rVV10. The steepest slope of a uniform reversal's energy against its polarisation, in stress-free cells, against alloy films' coercive fields: 4.0 times as large on 9 values (mark 50%). This missed our marks. In clamped AlScN it's 6 times. Films switch by nuclei and moving walls. That slope's relative changes, against those of coercive fields: the changes are 39% off; 12 of 14 go the right way. This met our marks."], "members": [{"member": "Ti", "r²SCAN+rVV10": 91.5, "r²SCAN": 100.5, "PBEsol": 68.8, "LDA": 61.8, "HSE06": 94.1}, {"member": "Zr", "r²SCAN+rVV10": 107.4, "r²SCAN": 116.2, "PBEsol": 78.2, "LDA": 74.3, "HSE06": 103.6}, {"member": "Hf", "r²SCAN+rVV10": 100.2, "r²SCAN": 109.3, "PBEsol": 75.2, "LDA": 70.7, "HSE06": 99.6}, {"member": "Si", "r²SCAN+rVV10": 243.5, "r²SCAN": 253.5, "PBEsol": 207.0, "LDA": 203.5, "HSE06": 242.0}, {"member": "Ge", "r²SCAN+rVV10": 251.2, "r²SCAN": 261.7, "PBEsol": 218.5, "LDA": 216.8, "HSE06": 252.8}, {"member": "Sn", "r²SCAN+rVV10": 221.3, "r²SCAN": 231.2, "PBEsol": 196.1, "LDA": 195.5, "HSE06": 224.2}], "agreement": {"margin": 2.0, "all methods": {"on_each_member's_sign": {"agree": 6, "disagree": 0}, "on_each_pair's_order": {"agree": 15, "disagree": 0}}, "r²SCAN against r²SCAN+rVV10": {"on_each_member's_sign": {"agree": 6, "disagree": 0}, "on_each_pair's_order": {"agree": 15, "disagree": 0}, "mean_difference": 9.55, "mean_absolute_difference_as_percent_of_the_mean_size": 5.6, "mean_absolute_difference_in_changes_between_members_as_percent_of_their_mean_size": 0.9}, "PBEsol against r²SCAN+rVV10": {"on_each_member's_sign": {"agree": 6, "disagree": 0}, "on_each_pair's_order": {"agree": 15, "disagree": 0}, "mean_difference": -28.6, "mean_absolute_difference_as_percent_of_the_mean_size": 16.9, "mean_absolute_difference_in_changes_between_members_as_percent_of_their_mean_size": 7.2}, "LDA against r²SCAN+rVV10": {"on_each_member's_sign": {"agree": 6, "disagree": 0}, "on_each_pair's_order": {"agree": 15, "disagree": 0}, "mean_difference": -32.1, "mean_absolute_difference_as_percent_of_the_mean_size": 19.0, "mean_absolute_difference_in_changes_between_members_as_percent_of_their_mean_size": 6.6}, "HSE06 against r²SCAN+rVV10": {"on_each_member's_sign": {"agree": 6, "disagree": 0}, "on_each_pair's_order": {"agree": 15, "disagree": 0}, "mean_difference": 0.2, "mean_absolute_difference_as_percent_of_the_mean_size": 1.3, "mean_absolute_difference_in_changes_between_members_as_percent_of_their_mean_size": 3.6}}}, {"quantity": "the barrier on the lowest free path found, in meV per formula unit", "methods_and_checks": ["DFT, from structures that the learned potential PET-MAD proposed. Each semilocal functional has its own relaxations, and any other method is a single point on those of r²SCAN+rVV10. A barrier is its top over the starting state, so it leaves out the larger climb from any lower structure on the way. On a free path the rows of atoms needn't reverse in step, so its barrier depends on the cell's size. The main method is r²SCAN+rVV10. The other methods have only the saddle that is highest in the main one. Barriers have no measured values. The nearest checks against measurements follow, for r²SCAN+rVV10. The steepest slope of a uniform reversal's energy against its polarisation, in stress-free cells, against alloy films' coercive fields: 4.0 times as large on 9 values (mark 50%). This missed our marks. In clamped AlScN it's 6 times. Films switch by nuclei and moving walls. That slope's relative changes, against those of coercive fields: the changes are 39% off; 12 of 14 go the right way. This met our marks."], "members": [{"member": "Ti", "r²SCAN+rVV10": 67.8, "r²SCAN": 64.8, "PBEsol": 64.8, "LDA": 67.6, "HSE06": 63.8}, {"member": "Zr", "r²SCAN+rVV10": 59.7, "r²SCAN": 57.7, "PBEsol": 58.1, "LDA": 58.9, "HSE06": 57.1}, {"member": "Hf", "r²SCAN+rVV10": 62.7, "r²SCAN": 60.8, "PBEsol": 60.6, "LDA": 62.0, "HSE06": 58.9}, {"member": "Si", "r²SCAN+rVV10": 83.1, "r²SCAN": 79.9, "PBEsol": 80.6, "LDA": 83.4, "HSE06": 79.9}, {"member": "Ge", "r²SCAN+rVV10": 82.1, "r²SCAN": 78.9, "PBEsol": 79.3, "LDA": 82.4, "HSE06": 79.5}, {"member": "Sn", "r²SCAN+rVV10": 74.4, "r²SCAN": 71.8, "PBEsol": 71.0, "LDA": 73.8, "HSE06": 71.7}], "agreement": {"margin": 2.0, "all methods": {"on_each_member's_sign": {"agree": 6, "disagree": 0}, "on_each_pair's_order": {"agree": 13, "disagree": 0, "too_close_to_tell": 2}}, "r²SCAN against r²SCAN+rVV10": {"on_each_member's_sign": {"agree": 6, "disagree": 0}, "on_each_pair's_order": {"agree": 14, "disagree": 0, "too_close_to_tell": 1}, "mean_difference": -2.65, "mean_absolute_difference_as_percent_of_the_mean_size": 3.7, "mean_absolute_difference_in_changes_between_members_as_percent_of_their_mean_size": 5.8}, "PBEsol against r²SCAN+rVV10": {"on_each_member's_sign": {"agree": 6, "disagree": 0}, "on_each_pair's_order": {"agree": 14, "disagree": 0, "too_close_to_tell": 1}, "mean_difference": -2.57, "mean_absolute_difference_as_percent_of_the_mean_size": 3.6, "mean_absolute_difference_in_changes_between_members_as_percent_of_their_mean_size": 6.6}, "LDA against r²SCAN+rVV10": {"on_each_member's_sign": {"agree": 6, "disagree": 0}, "on_each_pair's_order": {"agree": 14, "disagree": 0, "too_close_to_tell": 1}, "mean_difference": -0.283, "mean_absolute_difference_as_percent_of_the_mean_size": 0.7, "mean_absolute_difference_in_changes_between_members_as_percent_of_their_mean_size": 4.9}, "HSE06 against r²SCAN+rVV10": {"on_each_member's_sign": {"agree": 6, "disagree": 0}, "on_each_pair's_order": {"agree": 13, "disagree": 0, "too_close_to_tell": 2}, "mean_difference": -3.15, "mean_absolute_difference_as_percent_of_the_mean_size": 4.4, "mean_absolute_difference_in_changes_between_members_as_percent_of_their_mean_size": 6.1}}}, {"quantity": "the polarisation that reverses by the layered hexagonal structure, in μC/cm²", "methods_and_checks": ["DFT, from structures that the learned potential PET-MAD proposed. Each semilocal functional has its own relaxations, and any other method is a single point on those of r²SCAN+rVV10. The nearest checks against measurements follow, for r²SCAN+rVV10. The polarisation, against the remanent one of AlScN, AlBN, AlYN, AlGdN, GaScN and ZnMgO films: 7% off on 15 values (mark 10%); the changes are 37% off; 6 of 6 go the right way. This met our marks."], "members": [{"member": "Ti", "r²SCAN+rVV10": 124.4, "r²SCAN": 124.5, "PBEsol": 123.2, "LDA": 124.6}, {"member": "Zr", "r²SCAN+rVV10": 114.9, "r²SCAN": 115.2, "PBEsol": 113.3, "LDA": 114.3}, {"member": "Hf", "r²SCAN+rVV10": 116.4, "r²SCAN": 116.7, "PBEsol": 115.2, "LDA": 116.3}, {"member": "Si", "r²SCAN+rVV10": 134.5, "r²SCAN": 134.2, "PBEsol": 133.4, "LDA": 135.6}, {"member": "Ge", "r²SCAN+rVV10": 132.8, "r²SCAN": 132.4, "PBEsol": 131.7, "LDA": 134.0}, {"member": "Sn", "r²SCAN+rVV10": 126.6, "r²SCAN": 126.3, "PBEsol": 125.9, "LDA": 128.0}], "agreement": {"margin": 0.3, "all methods": {"on_each_member's_sign": {"agree": 6, "disagree": 0}, "on_each_pair's_order": {"agree": 15, "disagree": 0}}, "r²SCAN against r²SCAN+rVV10": {"on_each_member's_sign": {"agree": 6, "disagree": 0}, "on_each_pair's_order": {"agree": 15, "disagree": 0}, "mean_difference": -0.05, "mean_absolute_difference_as_percent_of_the_mean_size": 0.2, "mean_absolute_difference_in_changes_between_members_as_percent_of_their_mean_size": 3.8}, "PBEsol against r²SCAN+rVV10": {"on_each_member's_sign": {"agree": 6, "disagree": 0}, "on_each_pair's_order": {"agree": 15, "disagree": 0}, "mean_difference": -1.15, "mean_absolute_difference_as_percent_of_the_mean_size": 0.9, "mean_absolute_difference_in_changes_between_members_as_percent_of_their_mean_size": 3.3}, "LDA against r²SCAN+rVV10": {"on_each_member's_sign": {"agree": 6, "disagree": 0}, "on_each_pair's_order": {"agree": 15, "disagree": 0}, "mean_difference": 0.533, "mean_absolute_difference_as_percent_of_the_mean_size": 0.6, "mean_absolute_difference_in_changes_between_members_as_percent_of_their_mean_size": 9.9}}}]}